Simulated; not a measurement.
{"material": "amorphous SiO₂/largely crystalline HfO₂ with an oxide layer of 50% Ca and 50% U", "family": "dipole layers between amorphous silica and largely crystalline hafnia", "design": {"dopant": "U", "codopant": "Ca", "share": 50}, "added_cations_1e14_per_cm2": {"Ca": 3.63, "U": 3.63}, "method": "Learned potentials made this structure. NEP89 quenched the two films, and PET-MAD relaxed them, and then, with every mass set to 25 u, melted the middle of the stack at 5000 K, held it at 3200 K for 4.5 ps, cooled it to 1400 K in 9 ps and then to 100 K, and relaxed it. r²SCAN at 500 eV (PAW, Γ point, dipole correction) then relaxed it for up to 12 steps, towards 0.12 eV/Å. Atoms tagged 0 stayed where the potentials put them, and those tagged 2 moved as one body. The undoped stacks' and crystalline oxides' values were calculated beforehand in the DFT code, with the same PAW files. A threshold shift is the vacuum step of a blank, which is the same stack with a layer of HfO₂, less this stack's.", "check_against_measurements": "This method missed its check: for six elements, differences between mean shifts were 0.32 V off, where 0.25 was allowed and predicting no change gives 0.44. That supports a large change's direction, and not its size. The other quantities are unchecked. No measured shift was compared for Ca. No measured shift was compared for U.", "limits": "There is no silicon channel, gate metal or fixed charge, and the layer was put at the interface by hand. The potentials have no explicit long-range electrostatics. PET-MAD's energies favour large dipoles more than r²SCAN's do, so it probably exaggerates differences between layers. The slab's free faces can set its gap. The melt's height is fixed by an assumed volume for each oxide, which the added thickness mostly repeats.", "note": "This is one small glass. Its step scatters from glass to glass by 0.6 to 1.2 V, depending on the layer, so only the mean of many is a prediction. A state's shares are as the DFT code divides it among the atoms, and another division would give other shares.", "zero_of_the_shifts": "The blank only adds HfO₂ to HfO₂, which should shift nothing, yet its vacuum step lies 0.26 ± 0.05 V from that of the stack with no layer, for an unknown cause. So the zero of these shifts is unsure by about that much, and those from the blank were mostly more negative than the measured ones.", "threshold_shift_of_all_cells_V": {"mean": -0.321, "standard_error": 0.074, "cells": 124, "mean_from_the_stack_with_no_layer": -0.041}, "r2SCAN": {"vacuum_step_hafnia_less_silica_eV": -1.73, "slab_gap_eV": 1.188, "highest_filled_state_shares": {"O": 0.94, "Si": 0.04, "Hf": 0.0, "U": 0.0, "Ca": 0.02}, "lowest_empty_state_shares": {"O": 0.12, "Si": 0.0, "Hf": 0.0, "U": 0.88, "Ca": 0.0}, "threshold_shift_V": 0.185, "largest_force_left_eV_per_angstrom": 0.238, "dopants": {"Ca": {"effective_coordination_number": 5.86, "oxygen_bond_angstrom": 2.393, "share_of_its_oxygens_on_Si": 0.55, "share_of_its_oxygens_on_Hf": 0.36}, "U": {"effective_coordination_number": 4.79, "oxygen_bond_angstrom": 2.055, "share_of_its_oxygens_on_Si": 0.36, "share_of_its_oxygens_on_Hf": 0.45}}, "Si_O_Si_bridges": 41, "oxygens_on_one_Si": 15, "O_O_bonds": 0}, "structure_from_the_learned_potentials": {"cell_angstrom": [10.5, 10.5, 30.0], "elements": "O Si Si Si O O O Si O O O O O O O Si O O Si Si O O Si O O Si O O Si O Si O Si O Si O O O Si O O O O O Si Si O O O Si O O O O Si O O Si O O O O O Si O Si O Si Si Si O O O O O Hf O Hf O O Hf Hf Hf Hf Hf O O O Hf O O O O Hf O Hf O O O O O O O O O O O O O Hf O Hf Hf O Hf Hf O O O O Hf Hf O O O Hf O O Hf O Hf Hf Hf O O O Hf O O O O Hf O O U Ca O O O O O O O O O O O Ca O U Ca O O U Ca O O U", "tags": "111010100110101011000100100011101000011111101111011010101000010100111010111121111111212121222221221212221222122122211111211122211122221122122121111111111111111111111111", "positions_angstrom": [[5.225, 2.975, 16.238], [6.316, 9.351, 10.688], [1.434, 4.627, 14.483], [6.634, 8.382, 7.684], [7.929, 0.906, 14.574], [3.826, 2.789, 8.999], [5.898, 0.426, 10.819], [9.465, 2.589, 8.452], [0.504, 2.255, 7.988], [2.24, 4.772, 18.301], [9.998, 7.999, 11.142], [0.215, 10.23, 7.945], [9.457, 0.063, 10.931], [9.564, 5.928, 6.264], [5.203, 8.388, 11.411], [0.152, 10.073, 6.31], [3.852, 1.736, 14.492], [3.948, 0.187, 12.454], [8.408, 1.641, 6.015], [4.251, 2.934, 7.459], [5.741, 6.997, 7.686], [3.294, 8.35, 15.355], [5.97, 5.375, 7.607], [7.142, 5.053, 6.543], [7.572, 3.978, 11.264], [5.689, 0.572, 6.277], [8.088, 7.968, 7.141], [10.138, 7.206, 8.575], [10.441, 1.369, 11.008], [1.63, 4.69, 12.873], [7.054, 5.221, 10.497], [8.391, 1.663, 7.65], [3.304, 3.357, 10.399], [6.766, 9.087, 9.126], [2.854, 0.858, 6.323], [1.548, 0.157, 5.651], [4.211, 0.313, 5.607], [1.243, 0.82, 10.17], [9.821, 6.754, 10.113], [7.717, 3.679, 14.758], [5.877, 5.94, 11.382], [10.329, 4.309, 14.608], [1.664, 3.216, 10.692], [4.683, 4.481, 7.16], [8.439, 5.044, 18.183], [5.412, 7.081, 12.404], [8.62, 7.8, 15.258], [9.521, 2.374, 10.059], [3.076, 2.492, 6.398], [9.134, 3.8, 15.579], [0.422, 5.654, 10.635], [6.43, 4.784, 9.043], [8.278, 6.29, 10.188], [9.149, 4.119, 8.055], [9.196, 9.244, 11.776], [2.651, 0.53, 7.933], [4.44, 6.016, 15.93], [9.586, 7.378, 7.041], [9.504, 0.503, 5.616], [8.792, 3.213, 5.616], [6.974, 1.133, 5.426], [10.415, 1.837, 12.538], [6.045, 9.573, 6.771], [3.466, 6.806, 14.848], [5.433, 1.809, 7.314], [8.686, 4.574, 6.561], [10.253, 2.197, 18.916], [5.028, 1.27, 11.933], [1.606, 4.77, 11.269], [1.196, 0.878, 8.567], [4.241, 2.584, 11.436], [10.424, 8.464, 6.144], [4.681, 2.75, 20.922], [5.183, 7.753, 20.98], [1.668, 2.436, 20.874], [10.303, 3.508, 20.45], [10.19, 1.311, 22.758], [3.118, 4.061, 20.223], [6.236, 8.353, 16.173], [7.028, 0.563, 17.022], [3.166, 2.195, 16.521], [10.208, 9.096, 20.4], [3.454, 8.212, 20.062], [6.818, 7.16, 19.842], [6.69, 5.09, 24.147], [1.241, 4.904, 20.75], [4.941, 9.042, 24.512], [4.912, 4.448, 18.981], [4.941, 7.674, 23.041], [4.573, 0.393, 16.353], [3.185, 3.839, 22.561], [6.69, 6.558, 22.752], [10.193, 3.839, 22.564], [10.189, 5.088, 24.15], [3.188, 1.31, 22.756], [1.098, 6.329, 19.31], [4.937, 3.793, 24.512], [1.442, 9.038, 24.513], [8.418, 7.928, 20.892], [10.189, 6.558, 22.757], [7.479, 6.346, 18.05], [1.442, 3.792, 24.524], [1.439, 0.981, 24.574], [8.44, 0.985, 24.572], [1.95, 0.671, 16.09], [8.436, 6.236, 24.571], [6.697, 3.837, 22.564], [4.941, 0.983, 24.566], [2.448, 7.447, 18.222], [4.94, 2.424, 23.04], [6.697, 9.087, 22.558], [5.451, 9.478, 17.577], [1.439, 7.673, 23.038], [1.438, 6.235, 24.571], [8.44, 7.675, 23.039], [3.918, 5.886, 17.943], [8.953, 5.032, 16.619], [3.335, 6.124, 20.088], [2.172, 3.55, 15.438], [1.622, 9.986, 13.716], [10.19, 10.335, 24.144], [3.078, 0.896, 20.123], [1.488, 10.165, 19.993], [4.739, 10.497, 20.84], [3.191, 6.559, 22.756], [6.692, 10.339, 24.143], [10.192, 9.088, 22.557], [6.763, 9.261, 19.11], [6.717, 10.388, 20.723], [7.18, 5.341, 20.392], [1.439, 2.426, 23.048], [8.442, 2.428, 23.045], [3.189, 10.335, 24.143], [8.445, 3.793, 24.522], [1.444, 7.721, 20.884], [5.865, 9.997, 14.168], [3.189, 5.088, 24.148], [6.693, 1.31, 22.753], [9.78, 10.421, 17.376], [4.941, 6.235, 24.574], [8.443, 9.042, 24.514], [6.512, 3.51, 20.187], [3.189, 9.087, 22.556], [6.74, 1.506, 19.556], [6.315, 1.79, 15.21], [6.863, 6.114, 15.727], [9.398, 2.371, 16.269], [4.056, 6.797, 13.309], [7.72, 3.586, 18.393], [7.578, 9.02, 11.671], [8.456, 2.854, 20.974], [6.065, 1.898, 13.049], [9.777, 5.106, 19.141], [1.996, 6.096, 14.946], [3.155, 4.993, 10.679], [3.651, 9.792, 18.665], [6.542, 7.231, 13.587], [1.43, 9.39, 17.569], [9.35, 9.474, 13.367], [8.674, 1.262, 18.2], [10.431, 0.779, 14.612], [3.156, 2.171, 18.596], [5.013, 7.536, 18.506], [3.326, 10.31, 14.418], [8.25, 2.632, 12.594], [8.845, 0.072, 20.162], [10.395, 7.94, 18.82], [7.459, 8.99, 14.518]]}, "structure_after_r2SCAN": {"cell_angstrom": [10.5, 10.5, 30.0], "elements": "O Si Si Si O O O Si O O O O O O O Si O O Si Si O O Si O O Si O O Si O Si O Si O Si O O O Si O O O O O Si Si O O O Si O O O O Si O O Si O O O O O Si O Si O Si Si Si O O O O O Hf O Hf O O Hf Hf Hf Hf Hf O O O Hf O O O O Hf O Hf O O O O O O O O O O O O O Hf O Hf Hf O Hf Hf O O O O Hf Hf O O O Hf O O Hf O Hf Hf Hf O O O Hf O O O O Hf O O U Ca O O O O O O O O O O O Ca O U Ca O O U Ca O O U", "tags": "111010100110101011000100100011101000011111101111011010101000010100111010111121111111212121222221221212221222122122211111211122211122221122122121111111111111111111111111", "positions_angstrom": [[5.265, 3.027, 16.173], [6.302, 9.417, 10.653], [1.377, 4.696, 14.332], [6.634, 8.382, 7.684], [7.909, 0.873, 14.467], [3.826, 2.789, 8.999], [5.93, 0.505, 10.785], [9.465, 2.589, 8.452], [0.504, 2.255, 7.988], [2.553, 4.504, 17.925], [9.99, 7.965, 11.124], [0.215, 10.23, 7.945], [9.448, 0.048, 10.828], [9.564, 5.928, 6.264], [5.146, 8.505, 11.346], [0.152, 10.073, 6.31], [3.93, 1.826, 14.439], [3.871, 0.363, 12.326], [8.408, 1.641, 6.015], [4.251, 2.934, 7.459], [5.741, 6.997, 7.686], [3.283, 8.384, 15.281], [5.97, 5.375, 7.607], [7.142, 5.053, 6.543], [7.559, 4.24, 11.43], [5.689, 0.572, 6.277], [8.088, 7.968, 7.141], [10.138, 7.206, 8.575], [10.441, 1.345, 10.979], [1.638, 4.799, 12.748], [6.987, 5.325, 10.478], [8.391, 1.663, 7.65], [3.303, 3.43, 10.357], [6.766, 9.087, 9.126], [2.854, 0.858, 6.323], [1.548, 0.157, 5.651], [4.211, 0.313, 5.607], [1.249, 0.81, 10.166], [9.758, 6.745, 10.075], [7.709, 3.625, 14.703], [5.682, 6.031, 11.167], [10.278, 4.358, 14.406], [1.684, 3.203, 10.694], [4.683, 4.481, 7.16], [8.466, 4.933, 18.135], [5.266, 7.132, 12.247], [8.564, 7.617, 14.861], [9.5, 2.389, 10.072], [3.076, 2.492, 6.398], [9.179, 3.771, 15.45], [0.294, 5.576, 10.554], [6.43, 4.784, 9.043], [8.182, 6.403, 10.115], [9.149, 4.119, 8.055], [9.21, 9.242, 11.694], [2.651, 0.53, 7.933], [4.467, 6.01, 15.658], [9.586, 7.378, 7.041], [9.504, 0.503, 5.616], [8.792, 3.213, 5.616], [6.974, 1.133, 5.426], [10.408, 1.793, 12.505], [6.045, 9.573, 6.771], [3.413, 6.854, 14.706], [5.433, 1.809, 7.314], [8.686, 4.574, 6.561], [10.494, 2.039, 18.583], [5.026, 1.387, 11.85], [1.555, 4.79, 11.152], [1.196, 0.878, 8.567], [4.326, 2.77, 11.402], [10.424, 8.464, 6.144], [4.896, 2.53, 20.644], [5.348, 7.502, 20.695], [1.859, 2.241, 20.598], [10.525, 3.334, 20.146], [10.4, 1.118, 22.449], [3.348, 3.851, 19.927], [6.319, 8.32, 15.955], [7.128, 0.489, 16.872], [3.181, 2.355, 16.371], [10.406, 8.902, 20.092], [3.61, 8.024, 19.794], [6.975, 7.035, 19.54], [6.9, 4.897, 23.837], [1.48, 4.699, 20.402], [5.151, 8.849, 24.202], [5.196, 4.382, 18.855], [5.151, 7.481, 22.731], [4.722, 0.37, 16.157], [3.396, 3.647, 22.252], [6.9, 6.365, 22.443], [10.403, 3.647, 22.254], [10.399, 4.896, 23.84], [3.398, 1.118, 22.446], [1.288, 6.128, 18.966], [5.147, 3.6, 24.202], [1.652, 8.846, 24.203], [8.599, 7.761, 20.587], [10.399, 6.366, 22.447], [7.473, 6.227, 17.733], [1.652, 3.599, 24.214], [1.649, 0.789, 24.264], [8.65, 0.792, 24.263], [2.075, 0.72, 15.934], [8.646, 6.044, 24.261], [6.907, 3.645, 22.254], [5.151, 0.79, 24.256], [2.634, 7.242, 17.903], [5.15, 2.231, 22.73], [6.907, 8.894, 22.248], [5.576, 9.418, 17.383], [1.649, 7.481, 22.729], [1.649, 6.042, 24.261], [8.65, 7.483, 22.729], [4.162, 5.748, 17.691], [9.023, 4.944, 16.526], [3.477, 5.954, 19.753], [2.108, 3.575, 15.23], [1.71, 9.955, 13.602], [10.4, 10.143, 23.834], [3.268, 0.702, 19.894], [1.648, 10.002, 19.758], [4.954, 10.271, 20.544], [3.402, 6.367, 22.447], [6.902, 10.146, 23.833], [10.402, 8.895, 22.247], [6.946, 9.073, 18.863], [6.93, 10.212, 20.473], [7.682, 5.126, 19.828], [1.649, 2.234, 22.738], [8.652, 2.235, 22.736], [3.399, 10.142, 23.833], [8.655, 3.601, 24.213], [1.608, 7.517, 20.569], [5.849, 9.969, 13.932], [3.399, 4.895, 23.838], [6.903, 1.117, 22.444], [9.898, 10.322, 16.979], [5.152, 6.043, 24.264], [8.653, 8.849, 24.204], [6.734, 3.296, 19.935], [3.399, 8.894, 22.246], [6.899, 1.338, 19.335], [6.339, 1.785, 15.129], [6.96, 5.967, 15.444], [9.525, 2.308, 16.037], [3.898, 6.907, 13.133], [7.878, 3.35, 18.114], [7.569, 9.048, 11.65], [8.686, 2.631, 20.659], [6.079, 1.947, 12.982], [9.997, 4.912, 18.844], [1.94, 6.15, 14.856], [3.07, 5.067, 10.516], [3.756, 9.654, 18.413], [6.426, 7.174, 13.401], [1.63, 9.205, 17.245], [9.397, 9.499, 13.275], [8.862, 1.155, 17.938], [10.467, 0.712, 14.541], [3.378, 2.05, 18.432], [5.149, 7.456, 18.259], [3.381, 10.376, 14.304], [8.243, 2.612, 12.417], [9.056, -0.099, 19.796], [10.598, 7.772, 18.499], [7.431, 8.92, 14.259]]}, "run_times": ["melt and quench of 2 cells with the learned potential PET-MAD, 64 runs (168 atoms): 3,967 to 7,503 s each on 4 vCPUs (AMD EPYC).", "r²SCAN relaxation, 128 runs (168 atoms): 435 to 2,648 s each on 16 vCPUs (AMD EPYC, Intel Xeon).", "HSE06 single point, 4 runs (168 atoms): 721 to 2,052 s each on 16 vCPUs (AMD EPYC, Intel Xeon)."]}